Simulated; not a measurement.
{"material": "amorphous Sc₀.₈Hf₀.₂O₁.₆ on GaN", "family": "amorphous insulators on GaN and silicon carbide", "design": {"channel": "GaN", "host": "Sc", "guest": "Hf", "share": 0.2, "nitrogen": 0}, "what": "one cell of amorphous Sc₀.₈Hf₀.₂O₁.₆", "formula": "Hf8Sc32O64", "method": "Quenched from the melt with the learned potential PET-MAD, which also gave the vibrations, and relaxed with its cell in r²SCAN (our DFT code). The gap with vibrations is from one snapshot, so its difference from the gap at rest is noisy. A gap is at Γ. It passes over one filled level for every 20 anions, and up to as many empty ones that are spread over fewer than ten atoms. Our DFT code is version 0.2.0, and VASP is version 6.6.1, in our patched build r10. PET-MAD gives forces in two ways, as the gradient of its energy and by a quicker direct prediction, which needn't agree with it. This cell was quenched with the gradient, and the glasses in the method's own check against measurements with the direct forces. The optical permittivity is from r²SCAN in VASP.", "check_against_measurements": {"summary": "Barriers for holes were compared with 18 photoemission values from three groups, mostly of simple oxides on GaN. A change of insulator within one group's values was 0.63 eV off, against 1.03 eV for predicting no change, but among the metal oxides alone it was hardly better than predicting no change. Barriers for electrons failed the same check (1.6 eV off, no better than no change), and oxynitrides, the interface's own dipole and the other properties are unchecked.", "properties": {"barrier for holes": {"bar": "missed, with an error in a change of 0.63 eV, where 0.5 was allowed and predicting no change gives 1.03", "least_change_taken_as_resolved": "0.65 eV"}}, "failed": {"barrier for electrons": "an error in a change of 1.63 eV, against a bar of 0.50 and 1.60 for predicting no change"}}, "known_limit": "Against 12 measured cases on GaN and SiC, ten of this method's conduction edges were within about 0.8 eV, as often high as low. MgO's was about 3 eV too low, and that of an oxide of Al and Ti 1.5 eV too high. So a change in the barrier for electrons between insulators was no better than predicting none.", "caveats": ["By our own rule, a cell is partly crystallised if its cations' strongest Bragg peak is over half a perfect crystal's. Glassy ones have 0.15 to 0.4 of it, and some lie between.", "The hybrid's gaps of these glasses can miss those of real films by about 2 eV either way. Silica's is 9.9 eV against a measured 8.9 (Afanas'ev and Stesmans, 2000), and MgO's barriers on GaN are 2.3 eV for holes and 0.1 for electrons, against a measured 1.2 and 2.8 (Supardan and colleagues, 2019)."], "quench_ps": 13.8, "partly_crystallised": false, "density_g_cm3": 4.91, "optical_permittivity_zz": 4.182, "gap_ev": {"r2scan": 4.493, "hse06": 5.636, "dielectric_dependent_pbe0": 6.295, "dielectric_dependent_pbe0_with_vibrations": 6.003}, "cations": {"Hf": {"anions_around": 5.875, "median_bond_angstrom": 2.049}, "Sc": {"anions_around": 5.844, "median_bond_angstrom": 2.103}}, "largest_force_left_ev_angstrom": 0.054, "structure_from_learned_potential": {"lattice_angstrom": [[10.958, 0.0, 0.0], [0.0, 10.958, 0.0], [0.0, 0.0, 10.958]], "sites_fractional": [["O", 0.4144, 0.7545, 0.123], ["O", 0.7325, 0.3448, 0.9686], ["Sc", 0.3198, 0.3495, 0.0663], ["O", 0.6671, 0.3967, 0.6969], ["Hf", 0.0813, 0.2483, 0.4887], ["Sc", 0.0503, 0.5251, 0.6112], ["O", 0.7475, 0.6285, 0.6333], ["O", 0.8015, 0.8573, 0.2706], ["Sc", 0.7185, 0.8987, 0.9296], ["O", 0.5139, 0.0042, 0.2544], ["O", 0.9605, 0.2428, 0.3527], ["Sc", 0.3597, 0.0692, 0.5424], ["Sc", 0.8364, 0.3103, 0.681], ["O", 0.7529, 0.9342, 0.5619], ["O", 0.174, 0.7038, 0.9482], ["Sc", 0.3221, 0.3805, 0.6507], ["Sc", 0.299, 0.5614, 0.8781], ["O", 0.241, 0.774, 0.6873], ["Sc", 0.337, 0.3155, 0.3475], ["O", 0.4937, 0.7122, 0.6172], ["Sc", 0.5776, 0.3442, 0.864], ["Sc", 0.3855, 0.128, 0.8369], ["Hf", 0.1044, 0.7962, 0.7961], ["Hf", 0.0611, 0.2781, 0.1908], ["O", 0.4336, 0.4619, 0.7873], ["Sc", 0.4419, 0.8424, 0.735], ["O", 0.4079, 0.9999, 0.9796], ["O", 0.3795, 0.2499, 0.52], ["Sc", 0.5632, 0.2958, 0.5643], ["O", 0.7397, 0.2141, 0.5503], ["O", 0.0778, 0.8714, 0.4113], ["Sc", 0.8357, 0.6004, 0.8252], ["O", 0.66, 0.7858, 0.0556], ["Hf", 0.307, 0.8505, 0.0134], ["O", 0.8062, 0.7878, 0.8102], ["O", 0.2416, 0.2331, 0.7681], ["Sc", 0.5691, 0.4283, 0.2559], ["Hf", 0.7708, 0.2491, 0.3703], ["O", 0.745, 0.0882, 0.3085], ["O", 0.0063, 0.9185, 0.6932], ["O", 0.1759, 0.2001, 0.0707], ["Hf", 0.1605, 0.9992, 0.3136], ["Sc", 0.2173, 0.5666, 0.3276], ["O", 0.0104, 0.2365, 0.6554], ["Sc", 0.8173, 0.1775, 0.9551], ["O", 0.5413, 0.0447, 0.5247], ["O", 0.4769, 0.4713, 0.5637], ["Sc", 0.8083, 0.565, 0.4479], ["O", 0.5933, 0.9359, 0.7888], ["O", 0.6429, 0.5777, 0.8673], ["O", 0.6793, 0.0751, 0.0425], ["O", 0.1762, 0.4449, 0.9647], ["Sc", 0.6613, 0.0609, 0.6699], ["Sc", 0.0575, 0.0562, 0.0165], ["O", 0.31, 0.9411, 0.4202], ["O", 0.9798, 0.423, 0.1247], ["O", 0.0135, 0.1717, 0.8774], ["O", 0.2578, 0.9283, 0.1759], ["O", 0.4012, 0.4901, 0.3322], ["Sc", 0.0914, 0.3403, 0.8354], ["O", 0.4023, 0.5094, 0.022], ["O", 0.1891, 0.4814, 0.7282], ["O", 0.1036, 0.6611, 0.2167], ["Sc", 0.5102, 0.1087, 0.1069], ["Sc", 0.8023, 0.471, 0.0958], ["O", 0.9004, 0.6038, 0.9922], ["O", 0.567, 0.7875, 0.358], ["O", 0.639, 0.5611, 0.3785], ["O", 0.3267, 0.7105, 0.3815], ["O", 0.6336, 0.5553, 0.1327], ["Sc", 0.6451, 0.9567, 0.3953], ["O", 0.0207, 0.9762, 0.1969], ["Sc", 0.0991, 0.084, 0.7244], ["Hf", 0.5805, 0.5662, 0.6944], ["O", 0.1898, 0.3912, 0.4954], ["Sc", 0.2103, 0.7868, 0.5031], ["O", 0.7709, 0.1627, 0.7814], ["Sc", 0.5342, 0.6508, 0.0102], ["O", 0.9387, 0.4378, 0.7785], ["O", 0.1293, 0.6242, 0.4799], ["O", 0.438, 0.2775, 0.198], ["Sc", 0.8359, 0.0075, 0.1673], ["O", 0.8987, 0.7184, 0.4777], ["O", 0.208, 0.4022, 0.2245], ["Sc", 0.9624, 0.7615, 0.3073], ["O", 0.5185, 0.2053, 0.7325], ["O", 0.16, 0.948, 0.899], ["O", 0.9253, 0.1755, 0.1114], ["O", 0.8822, 0.9764, 0.9844], ["Sc", 0.4107, 0.8554, 0.2785], ["O", 0.4079, 0.7371, 0.8823], ["O", 0.9922, 0.6708, 0.7182], ["Hf", 0.8566, 0.8071, 0.6333], ["O", 0.848, 0.6157, 0.2667], ["O", 0.3434, 0.9981, 0.7077], ["Sc", 0.6916, 0.711, 0.2311], ["O", 0.7489, 0.3664, 0.2351], ["O", 0.1587, 0.091, 0.5448], ["O", 0.4509, 0.2474, 0.9651], ["Sc", 0.4811, 0.6264, 0.4424], ["O", 0.9097, 0.4257, 0.5205], ["O", 0.1863, 0.1852, 0.3291], ["Sc", 0.0664, 0.5739, 0.0613], ["O", 0.5906, 0.3021, 0.3888]]}, "structure_after_r2scan": {"lattice_angstrom": [[10.88, -0.15, -0.012], [-0.15, 10.862, -0.049], [-0.012, -0.049, 11.137]], "sites_fractional": [["O", 0.4151, 0.7529, 0.1212], ["O", 0.7338, 0.3464, 0.9704], ["Sc", 0.3193, 0.3462, 0.068], ["O", 0.6681, 0.3975, 0.6991], ["Hf", 0.0839, 0.2414, 0.4901], ["Sc", 0.0508, 0.5208, 0.6096], ["O", 0.7457, 0.63, 0.6278], ["O", 0.7967, 0.8622, 0.2737], ["Sc", 0.7194, 0.8955, 0.9261], ["O", 0.5164, 0.0048, 0.2506], ["O", 0.963, 0.2464, 0.3545], ["Sc", 0.3588, 0.0674, 0.5432], ["Sc", 0.8351, 0.31, 0.6799], ["O", 0.751, 0.9328, 0.5633], ["O", 0.1745, 0.7022, 0.9443], ["Sc", 0.3219, 0.3779, 0.6523], ["Sc", 0.2992, 0.5586, 0.8771], ["O", 0.2393, 0.7737, 0.6859], ["Sc", 0.3383, 0.3151, 0.3485], ["O", 0.4938, 0.7126, 0.6191], ["Sc", 0.5777, 0.3519, 0.8671], ["Sc", 0.3864, 0.127, 0.837], ["Hf", 0.1033, 0.7943, 0.7938], ["Hf", 0.059, 0.2783, 0.194], ["O", 0.432, 0.4614, 0.7853], ["Sc", 0.4393, 0.84, 0.7358], ["O", 0.411, 0.9978, 0.977], ["O", 0.3779, 0.2495, 0.5205], ["Sc", 0.5635, 0.2933, 0.5667], ["O", 0.7389, 0.2118, 0.5512], ["O", 0.0798, 0.8728, 0.4052], ["Sc", 0.8373, 0.5968, 0.827], ["O", 0.6634, 0.7862, 0.0564], ["Hf", 0.3087, 0.8469, 0.0119], ["O", 0.8077, 0.7843, 0.8094], ["O", 0.2428, 0.232, 0.7699], ["Sc", 0.5706, 0.4291, 0.2595], ["Hf", 0.7729, 0.2555, 0.3756], ["O", 0.7478, 0.0942, 0.3096], ["O", 0.0076, 0.9159, 0.6927], ["O", 0.1766, 0.1959, 0.0793], ["Hf", 0.1629, 0.9972, 0.3037], ["Sc", 0.2145, 0.5671, 0.3296], ["O", 0.0131, 0.2404, 0.6556], ["Sc", 0.8179, 0.1791, 0.9541], ["O", 0.5417, 0.0478, 0.5245], ["O", 0.4799, 0.4705, 0.5648], ["Sc", 0.8081, 0.5681, 0.444], ["O", 0.5943, 0.9336, 0.7884], ["O", 0.6417, 0.5724, 0.8673], ["O", 0.6802, 0.0754, 0.0425], ["O", 0.1755, 0.4411, 0.9655], ["Sc", 0.6613, 0.0592, 0.6701], ["Sc", 0.0563, 0.0536, 0.0156], ["O", 0.3093, 0.9449, 0.4141], ["O", 0.9813, 0.4239, 0.1284], ["O", 0.0142, 0.1716, 0.8792], ["O", 0.2593, 0.9259, 0.1707], ["O", 0.4015, 0.4917, 0.3365], ["Sc", 0.0899, 0.3411, 0.8329], ["O", 0.4034, 0.5063, 0.0179], ["O", 0.1893, 0.4801, 0.7284], ["O", 0.106, 0.6623, 0.2173], ["Sc", 0.5111, 0.1083, 0.1048], ["Sc", 0.8036, 0.4737, 0.1002], ["O", 0.9038, 0.6017, 0.9911], ["O", 0.5639, 0.7903, 0.3579], ["O", 0.6385, 0.569, 0.3758], ["O", 0.3252, 0.712, 0.3857], ["O", 0.6318, 0.5535, 0.1327], ["Sc", 0.6473, 0.9599, 0.3962], ["O", 0.0167, 0.9706, 0.1937], ["Sc", 0.0984, 0.0853, 0.7259], ["Hf", 0.5802, 0.5666, 0.694], ["O", 0.1885, 0.3906, 0.4982], ["Sc", 0.2066, 0.7899, 0.5022], ["O", 0.7739, 0.1617, 0.7812], ["Sc", 0.5359, 0.6488, 0.0098], ["O", 0.938, 0.4369, 0.7789], ["O", 0.1239, 0.624, 0.4793], ["O", 0.4394, 0.2797, 0.1998], ["Sc", 0.8292, 0.0094, 0.1652], ["O", 0.8963, 0.7258, 0.4722], ["O", 0.2102, 0.4018, 0.2265], ["Sc", 0.9598, 0.7686, 0.3017], ["O", 0.5187, 0.2064, 0.7346], ["O", 0.1609, 0.9472, 0.8991], ["O", 0.9248, 0.1746, 0.1108], ["O", 0.8807, 0.9763, 0.9837], ["Sc", 0.4098, 0.8542, 0.2761], ["O", 0.41, 0.7341, 0.8823], ["O", 0.9898, 0.6672, 0.7138], ["Hf", 0.8531, 0.8039, 0.6314], ["O", 0.8467, 0.6198, 0.2611], ["O", 0.3462, 0.9972, 0.7069], ["Sc", 0.6881, 0.7128, 0.2319], ["O", 0.7509, 0.3709, 0.2408], ["O", 0.16, 0.0894, 0.5518], ["O", 0.4512, 0.2481, 0.9669], ["Sc", 0.4813, 0.6295, 0.4455], ["O", 0.9016, 0.4267, 0.5204], ["O", 0.1866, 0.1826, 0.3319], ["Sc", 0.0698, 0.5744, 0.0619], ["O", 0.5923, 0.3072, 0.3941]]}, "run_times": ["r²SCAN and HSE06 on the channel's crystal in our DFT code (4 atoms): 11 s on 16 vCPUs (Intel Xeon).", "melt and quench of the insulator on the channel with PET-MAD, 10 runs (281 atoms): 545 to 2,305 s each on 16 vCPUs (AMD EPYC, Intel Xeon).", "r²SCAN relaxation of the stack in our DFT code, 10 runs (371 atoms): 350 to 603 s each on 16 vCPUs (AMD EPYC, Intel Xeon).", "melt, quench and vibrations of the glass with PET-MAD, on its energy's gradient, 6 runs (104 atoms): 3,239 to 3,490 s each on 4 vCPUs (AMD EPYC).", "r²SCAN relaxation of the glass in our DFT code, 6 runs (104 atoms): 71 to 275 s each on 16 vCPUs (AMD EPYC, Intel Xeon).", "levels of the glass in our DFT code, once with HSE06 and twice with dielectric-dependent PBE0, 6 runs (104 atoms): 280 to 722 s each on 16 vCPUs (AMD EPYC, Intel Xeon)."]}